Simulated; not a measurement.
{"formula": "NaAlCrF6", "space_group": "Imma", "property": "magnetic ground state among collinear orders", "method": {"name": "r²SCAN+U (U = 1 eV on Cr)", "program": "dft", "known_error": "On oxides and halides with a U in our tests, it told rightly whether a magnet has a net moment or is an antiferromagnet in 158 of 184, missed measured ordered moments by 0.3 μB on average, and gave an order to 10 of 11 that really have none. Its competing phases and elements may have used any of our builds. Put on one zero, their energies agreed within 0.13 meV per atom in nine of ten, but about one magnetic run in fifty ended in another state."}, "notes": ["The moments are spins alone, and a site's is that within a sphere whose radius is about 0.4 of its atom's shortest bond.", "In our tests on five chlorides and bromides, the gap in r²SCAN with a U was up to 1.5 eV too narrow. We have tested no fluoride, whose gap may be several eV too narrow."], "caution": "Some of these results are doubtful; see the notes after them.", "structure": {"cell": {"a": 6.903, "b": 6.735, "c": 9.8}, "sites": [["Na", "4e", 0, 0.25, 0.5543], ["Cr", "4a", 0, 0, 0], ["Al", "4c", 0.25, 0.25, 0.25], ["F", "4e", 0, 0.25, 0.2046], ["F", "4e", 0, 0.25, 0.9025], ["F", "16j", 0.2834, 0.0643, 0.1208]], "relaxed_in": "r²SCAN+U (U = 1 eV on Cr)", "starting_structure": "a guess, made by putting other elements into a known structure and scaling its cell"}, "values": {"magnetic_order": "ferromagnetic", "kind_of_order_is_decided_in_this_method": false, "net_moment_μB_per_formula_unit": 4.0, "magnetisation_T": 0.41, "site_moments_μB": {"Cr": 3.11}, "list_of_orders": [{"order": "spins opposed in none of the Cr–Cr pairs at 3.37 Å, half at 5.99 Å and all at 6.90 Å", "energy_meV_per_magnetic_atom": -0.1}, {"order": "spins opposed in none of the Cr–Cr pairs at 3.37 Å, all at 5.99 Å and none at 6.90 Å", "energy_meV_per_magnetic_atom": 0.0}, {"order": "parallel spins", "energy_meV_per_magnetic_atom": 0}, {"order": "spins opposed in half of the Cr–Cr pairs at 3.37 Å, half at 5.99 Å and all at 6.90 Å", "energy_meV_per_magnetic_atom": 3.4}, {"order": "spins opposed in all of the Cr–Cr pairs at 3.37 Å, half at 5.99 Å and all at 6.90 Å", "energy_meV_per_magnetic_atom": 7.0}]}, "ground_state": {"method": "r²SCAN+U", "program": "dft", "energy_above_hull_meV_per_atom": 89}, "notes_on_the_results": {"notes": ["By their coarse meshes of k-points, the list's energies can be several meV off.", "The crystal's relaxation moved far from the starting structure.", "The lowest calculated mixture of competing phases rests on the fitted energy of Cr, with which that metal's compounds are usually off by 0.1 eV for each of its atoms, and seldom by over 0.3. Alloys and other metal-rich compounds of Cr are left out in r²SCAN+U, and one of them might lower the mixture.", "The magnetic order is undecided, since the lowest states are too close to rank with confidence. One of them has opposed spins and no net moment, and the values are for another.", "No state is clearly lower than this one, of those found from eight collinear starts. The list's distances and energies, per Cr, are from rougher runs with fewer k-points, on the structure relaxed from parallel spins. With the full k-points, and relaxed only where that promised a gain, the best other state lies 0.1 meV per Cr lower. That is so slight that parallel spins are shown by convention. The gap depends on the order: in r²SCAN+U and on the same k-points, another state, with opposed spins and no net moment, has a gap that is 0.13 eV wider. The list leaves out further states, from +3.5 up.", "The electrons with a U may settle in several states, and this is the lowest that a search found in this cell."]}}